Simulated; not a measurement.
{"formula": "MoO2", "space_group": "P4_2/mnm", "property": "lattice thermal conductivity", "of": {"temperature_K": 600}, "method": {"name": "the phonons' Boltzmann equation with three-phonon, four-phonon and isotope scattering but none by electrons or spins, and wave-like tunnelling between branches, on forces from r²SCAN+U", "program": "The DFT code, phono3py 4.13 and FourPhonon 1.3, with our own scripts for the force constants", "known_error": "Our test against measurement left out runs that failed such a check."}, "notes": ["The supercells' electrons are smeared by 0.2 eV, which weakens any anomaly that comes from the Fermi surface.", "Wavevectors q are in the reciprocal axes of the conventional cell.", "The remaining notes are on the crystal's structure and ground state.", "r²SCAN+U can choose the wrong magnetic order, or give one to a crystal that really has none."], "caution": "Some of these results are doubtful; see the notes after them.", "structure": {"cell": {"a": 4.654, "c": 3.202}, "sites": [["Mo", "2a", 0, 0, 0], ["O", "4f", 0.3034, 0.3034, 0]], "relaxed_in": "r²SCAN+U (U = 2.7 eV on Mo)", "starting_structure": "a calculated one from the Materials Project"}, "values": {"conductivity_W_per_m_K": null}, "ground_state": {"method": "r²SCAN+U", "program": "dft", "energy_above_hull_meV_per_atom": 0, "magnetic_order": "ferromagnetic"}, "notes_on_the_results": {"notes": ["The conductivity isn't settled, since the fitted force constants miss the cubic forces by 26.1%, where the limit is 25%. That is a failure of the fit, which in a magnet or a metal can come of the electrons changing their state as the atoms move.", "The solution itself came to 16.6 W/(m K), as a mean over directions. That and the figures below may be far off, and count as no values. The force constants were fitted to the forces in 108 randomly displaced supercells, without the long-range forces of Born charges, which need a gap.", "By direction, the solution came to 13.5 W/(m K) in the plane of a and b, and 22.8 along c.", "The forces are those of its ferromagnetic order at 0 K. Heat that the spins carry is left out, and so is their scattering of phonons. In r²SCAN+U the crystal has no gap, or one of under 0.1 eV. Heat that electrons carry, which is most of a good metal's, is left out, and so is their scattering of phonons. In our test, InAs, InSb and black phosphorus, whose calculated gaps are under 0.1 eV, came within 13% of their measured conductivities. Cu, TiC and θ-TaN came within 15% of the lattice's part in published calculations that have that scattering, but W was 4 times as high. Al was about 2 to 3.5 times as high as published even without it.", "The heat capacity is 3.34 MJ/(m³ K). In displacements as large as classical thermal motion's, the cubic forces are 18% of the harmonic ones. The strongest bonds set that figure, which says little of a loosely held atom. Over all the modes, most of which carry little heat, the phonons' widths are on average 1.5% of their frequencies. Four-phonon collisions make 5% of the scattering of those that carry the heat.", "Half of the heat is carried by phonons below 112 cm⁻¹, and nine tenths below 269, in a spectrum that reaches 609. Half is carried by free paths of over 23 nm, in modes that hold 2.4% of the heat capacity. Half is carried by phonons that are faster than 4.0 km/s, and half by those that live longer than 4.8 ps. These medians follow whichever modes still carry the heat, so more scattering can raise them.", "By frequency, in steps of 50 cm⁻¹ from zero, the shares of the heat are 12, 30, 22, 14, 10, 4 and 3%, with 4% above 350. By branch, counted from the lowest at each wavevector, the first 6 carry 34, 20, 23, 7, 6 and 4%, and the other 12 together 8%.", "These are the 8 modes with the largest shares of the heat on this mesh of 2,057 wavevectors, each with its number of equivalent wavevectors, its frequency, speed and lifetime, and their joint share: branch 3 at q = (1/11, 0, 1/17), ×8, 70 cm⁻¹, 7.9 km/s, 21 ps, 2.9%; branch 1 at q = (1/11, 0, 1/17), ×8, 35 cm⁻¹, 4.0 km/s, 85 ps, 2.9%; branch 3 at q = (1/11, 0, 0), ×4, 45 cm⁻¹, 6.8 km/s, 33 ps, 2.1%; branch 3 at q = (0, 0, 1/17), ×2, 54 cm⁻¹, 8.7 km/s, 42 ps, 2.0%; branch 1 at q = (1/11, 0, 0), ×4, 27 cm⁻¹, 4.0 km/s, 82 ps, 1.8%; branch 1 at q = (2/11, 1/11, 1/17), ×16, 54 cm⁻¹, 4.4 km/s, 19 ps, 1.2%; branch 3 at q = (1/11, 1/11, 1/17), ×8, 89 cm⁻¹, 7.8 km/s, 8.3 ps, 1.0%; branch 2 at q = (2/11, 1/11, 1/17), ×16, 72 cm⁻¹, 4.8 km/s, 12 ps, 1.0%. The modes nearest Γ also stand for the longer waves that the mesh misses, so their shares, and those of the lowest frequencies, depend on the mesh.", "It would be 6% higher without four-phonon scattering, 2% higher with one isotope of each element, and the same by relaxation times, which treat every collision as resisting the flow. Tunnelling between modes gives 1% of it, or 0.21 W/(m K), which is left out of the shares of the heat above. Tunnelling isn't calculated again for any figure in grains, with one isotope or without four-phonon scattering. Our own correction for the longest sound waves, which phono3py's mesh samples poorly, gives 7% of the conductivity. In grains of 100 nm, whose walls scatter every phonon, it is 11.9 W/(m K), or 72% as much.", "A separate calculation of its harmonic spectrum, by frozen waves, found no imaginary mode at its own wavevectors.", "The remaining notes are on the crystal's structure and ground state.", "Learned potentials relaxed some other structures of this formula and put them higher, and DFT didn't calculate them, so one may still be lower.", "The crystal comes out as a metal with its U, which suits insulators: a U favours moments, and an order of charges or orbitals that would open a gap can be missed.", "A U works against bonds between atoms of Mo or W, and favours moments in their place: in our tests with r²SCAN, it removed the pairs of MoO₂'s measured structure, and took the real La₂Mo₂O₇ from 9 to 67 meV per atom above the hull. Here such atoms have moments and lie near enough to bond, so those moments, the structure and any gap may be false, and the crystal may seem more stable than it is."]}, "run_times": {"this_property": ["Drawing of randomly displaced supercells: 1 s on 4 vCPUs (Intel Xeon).", "r²SCAN+U single point, 112 runs (spin-polarised): from 26 s (18 atoms, 100 k-points) to 5.4 min (30 atoms, 150 k-points) on 16 vCPUs, summing to 2.5 h.", "phono3py and FourPhonon, phonon Boltzmann transport with three-phonon scattering and randomly sampled four-phonon processes, after a fit of force constants to given forces (6 atoms, 2,057 three-phonon q-points): 4.5 min on 16 vCPUs (Intel Xeon).", "Together these used 41 vCPU-hours."]}}